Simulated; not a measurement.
{"formula": "C10H5F3N4S", "space_group": "P-1", "property": "refractive index and optical absorption", "method": {"name": "r²SCAN+rVV10 by independent particles, moved to HSE06's gap, without excitons, local fields, phonons or spin–orbit coupling", "program": "dft", "known_error": "In our tests on three crystals of molecules or rare-gas atoms the refractive index was 6 to 9% too high, partly because their relaxed cells are denser than the measured ones."}, "notes": ["Local fields, which are strong in a molecule or a molecular ion, would lower the index most along its bonds, and can halve the birefringence.", "The onsets rest on HSE06's gap, which is too narrow in such crystals, and leave out excitons, which lower a real edge and so take back much of that error, or reverse it. In our two tests, that gap lay 0.3 and 0.4 eV above the measured edge of absorption.", "Coordinates of k are in the reciprocal axes of the conventional cell.", "The remaining notes are on the crystal's structure and ground state.", "In a crystal of molecules, the gap in r²SCAN+rVV10 was typically 35 to 45% narrower than by G₀W₀ in our tests."], "values": {"refractive_index_at_long_wavelengths": 1.91, "electronic_permittivity": 3.74, "refractive_index_at_589_nm": 2.02, "refractive_index_at_589_nm_by_polarisation": {"at 36° from b": 1.53, "at 43° from a": 2.01, "at 31° from c": 2.51}, "birefringence_at_long_wavelengths": 0.773, "birefringence_at_589_nm": 0.976, "abbe_number": 9.6, "onset_of_direct_absorption_at_1_per_μm_eV": 3.27, "onset_above_band_gap_eV": 0.09, "onset_of_direct_absorption_at_10_per_μm_eV": 3.52, "direct_absorption_at_589_nm_per_μm": 0, "efficiency_of_an_ideal_solar_cell_0.5_μm_thick_by_direct_absorption_percent": 2.3}, "structure": {"cell": {"a": 7.059, "b": 7.776, "c": 9.65, "alpha": 109.05, "beta": 88.63, "gamma": 100.98}, "sites": [["C", "2i", 0.0037, 0.3493, 0.2126], ["C", "2i", 0.0009, 0.7742, 0.0528], ["C", "2i", 0.0849, 0.6759, 0.9217], ["C", "2i", 0.1687, 0.1599, 0.9605], ["C", "2i", 0.1685, 0.2817, 0.2256], ["C", "2i", 0.1928, 0.8801, 0.4917], ["C", "2i", 0.2392, 0.7476, 0.1915], ["C", "2i", 0.2484, 0.1841, 0.0952], ["C", "2i", 0.2495, 0.3098, 0.3651], ["C", "2i", 0.2571, 0.6096, 0.942], ["H", "2i", 0.0479, 0.7985, 0.4611], ["H", "2i", 0.1965, 0.0249, 0.5048], ["H", "2i", 0.2441, 0.8697, 0.5935], ["H", "2i", 0.3019, 0.4633, 0.7261], ["H", "2i", 0.4592, 0.4568, 0.861], ["N", "2i", 0.0778, 0.8097, 0.1882], ["N", "2i", 0.3084, 0.3355, 0.4824], ["N", "2i", 0.3307, 0.6498, 0.0774], ["N", "2i", 0.3473, 0.5069, 0.8326], ["S", "2i", 0.3581, 0.7847, 0.3574], ["F", "2i", 0.071, 0.5593, 0.6629], ["F", "2i", 0.2487, 0.0655, 0.8403], ["F", "2i", 0.4005, 0.1107, 0.1044]], "relaxed_in": "r²SCAN+rVV10", "starting_structure": "a measured one from the Crystallography Open Database"}, "ground_state": {"method": "r²SCAN+rVV10", "program": "dft", "energy_above_hull_meV_per_atom": 296, "magnetic_order": "none"}, "notes_on_the_results": {"notes": ["Every transition is moved up by 0.67 eV, which makes the least direct gap 3.27 eV, as in HSE06. The band gap in HSE06 is 3.18 eV, and without phonons nothing is absorbed between the two.", "The transition across r²SCAN+rVV10's least direct gap, at a point near k = (0.08, −0.43, 0.53), is weak: its Kane energy 2|p|²/m is 0.15 eV, as a mean over polarisations. The first transition at that point whose mean Kane energy is 1 eV or more lies 0.35 eV higher.", "Some polarisation reaches 1 per μm at 3.27 eV, and at 3.60 eV all of them do, a spread of 0.34 eV. The first polarisation lies at 37° from c and the last at 52° from a, 89° apart.", "Up to 10 eV, the mean ε₂, smoothed by 0.1 eV, has 7 peaks, of which the lowest in energy and the most prominent are 8.2 at 3.7 eV, 3.1 at 5.2 eV, 2.1 at 7.6 eV and 2.5 at 8.9 eV.", "The mean indices, the absorption, its onsets and the efficiency are from n and k averaged over the three principal polarisations, whose permittivities are the eigenvalues of the complex tensor. The electronic permittivity is the mean of those eigenvalues in the static limit, and so needn't be the mean index squared.", "Sunlight (AM1.5G) offers 1.1 mA/cm² above the band gap of 3.18 eV, of which a film 500 nm thick on a mirror, with no reflection at its front, absorbs 0.9 by direct transitions. With only the radiative loss of a perfect absorber with that gap, a film's efficiency would be 2.3%.", "The remaining notes are on the crystal's structure and ground state.", "Its volume ends 8% smaller than in the measured structure from which it began. The calculation leaves out thermal and zero-point expansion."]}, "run_times": {"this_property": ["HSE06 single point with band energies (46 atoms, 24 k-points, bands at 5 k-points): 29 s on 32 vCPUs (AMD EPYC).", "r²SCAN+rVV10 single point with independent-particle optics (46 atoms, 36 k-points, 18-point k-mesh for the optics, 208 bands, k·p interpolation between the k-points): 35 s on 16 vCPUs (AMD EPYC).", "r²SCAN+rVV10 single point with independent-particle optics (46 atoms, 36 k-points, 1 k-point for the optics, 66 empty bands): 27 s on 16 vCPUs (AMD EPYC).", "Together these used 32 vCPU-minutes."]}}